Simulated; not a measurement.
{"formula": "NaPH2", "space_group": "C2/c", "property": "orbital make-up of the electronic states", "method": {"name": "r²SCAN, with Löwdin's projections of the states", "program": "our DFT code", "known_error": "In our tests on 61 crystals, our DFT code and VASP agreed within 0.05 eV on a centre and 1 point on a share nine times in ten, but another choice of orbitals often changes a share by 10 to 60% of itself, and typically moves a centre by 0.1 eV, or by 0.3 for an early metal's d and 0.7 for a metal's p."}, "notes": ["Our DFT code projects the states on free atoms' orbitals, made orthogonal by Löwdin's method, and our own script averages over energy, so counts and shares are approximate.", "A shell's centre is the mean energy of the middle 80% of its filled states, over all its element's atoms, and its marks are the means around their 10% and 90% points. Its count includes its share of the bonds, so a formally empty shell has one too.", "Energies are from the valence-band top, and states are counted down to −12 eV, or −17 for P 3p. A shell may have gaps between its marks, so its centre is a mean and needn't be a level. Weight in a distant band can pull a mark far out, and the centre too.", "The shares of the highest filled and the lowest empty state are means over any states that are degenerate with them. Those within 0.3 eV can differ, since a flatter band nearby can outweigh that state.", "The rest of the states lies in shells that aren't named, such as most elements' outer s, or in no orbital, as between the atoms. At the lowest empty state it is so large that the named shells are a poor description. Most metals' empty p shells aren't projected on, so their neighbours' counts and shares take in part of that weight.", "The remaining notes are on the crystal's structure and ground state.", "The gap in r²SCAN is typically 20 to 30% too narrow, by our tests."], "values": {"filled_shells": {"P 3p": {"electrons_per_atom": 4.0, "centre_eV": -2.54, "lower_mark_eV": -5.6, "upper_mark_eV": -0.5}, "H 1s": {"electrons_per_atom": 1.0, "centre_eV": -6.88, "lower_mark_eV": -11.4, "upper_mark_eV": -3.5}}, "shares_within_0.3_eV_of_the_valence_band_top_percent": {"P 3p": 97, "the rest": 3}, "shares_within_0.3_eV_of_the_conduction_band_bottom_percent": {"P 3p": 40, "H 1s": 31, "the rest": 29}, "shares_of_the_highest_filled_state_percent": {"P 3p": 99, "the rest": 1}, "shares_of_the_lowest_empty_state_percent": {"P 3p": 24, "H 1s": 23, "the rest": 52}}, "structure": {"cell": {"a": 6.234, "b": 6.564, "c": 6.062, "beta": 104.61}, "sites": [["Na", "4e", 0, 0.2114, 0.25], ["P", "4e", 0, 0.7494, 0.25], ["H", "8f", 0.1415, 0.4006, 0.8823]], "relaxed_in": "r²SCAN", "starting_structure": "a calculated one from the Alexandria database"}, "ground_state": {"method": "r²SCAN", "program": "our DFT code", "energy_above_hull_meV_per_atom": 0, "magnetic_order": "none"}, "run_times": {"this_property": ["Our DFT code, r²SCAN single point with density of states (8 atoms, 180 k-points, 1,690-point k-mesh for the density of states): 8 s on 16 vCPUs (Intel Xeon)."]}}